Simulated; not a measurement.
{"formula": "AuZn", "space_group": "P2/m", "property": "electric field gradients and quadrupole couplings", "method": {"name": "r²SCAN", "program": "dft", "known_error": "These runs use's own PAW data, which differ from the ground state's."}, "notes": ["The gradients are for atoms at rest. Vzz is the tensor's principal value of largest size. A coupling is the size of eQVzz/h, for the isotope's tabulated quadrupole moment Q (Stone, IAEA, INDC(NDS)-0833, 2021). A site's number counts its element's sites in the structure's order.", "Spin–orbit coupling is left out, which can move the gradients at and beside Au. In our tests it moved some heavy elements' by next to nothing, and Bi's in Bi₂Se₃ by over half.", "The remaining notes are on the crystal's structure and ground state.", "A real form can lie above another if it is made at high pressure or temperature. DFT can also misrank two forms, as r²SCAN puts rutile above anatase, and hcp Co above bcc."], "caution": "Some of these results are doubtful; see the notes after them.", "structure": {"cell": {"a": 4.477, "b": 3.128, "c": 7.069, "beta": 108.84}, "sites": [["Au", "1a", 0, 0, 0], ["Au", "2m", 0.3155, 0, 0.6678], ["Zn", "1e", 0.5, 0.5, 0], ["Zn", "2n", 0.1864, 0.5, 0.3343]], "relaxed_in": "r²SCAN", "starting_structure": "a calculated one from the Open Quantum Materials Database"}, "values": {"sites": {"Au1": {"Vzz_1e21_V_per_m2": 2.25, "asymmetry": 0.32, "Vzz_axis": "at 54° to its shortest bond (to Zn)", "isotope": "197Au", "quadrupole_coupling_size_MHz": 29.8, "highest_NQR_line_MHz": 15.1}, "Au2": {"Vzz_1e21_V_per_m2": 1.81, "asymmetry": 0.14, "Vzz_axis": "at 61° to its shortest bond (to Zn)", "isotope": "197Au", "quadrupole_coupling_size_MHz": 23.9, "highest_NQR_line_MHz": 12.0}, "Zn1": {"Vzz_1e21_V_per_m2": 0.24, "asymmetry": 0.58, "isotope": "67Zn", "quadrupole_coupling_size_MHz": 0.699, "highest_NQR_line_MHz": 0.198}, "Zn2": {"Vzz_1e21_V_per_m2": -0.05, "asymmetry": 0.16, "isotope": "67Zn", "quadrupole_coupling_size_MHz": 0.142, "highest_NQR_line_MHz": 0.042}}}, "ground_state": {"method": "r²SCAN", "program": "dft", "energy_above_hull_meV_per_atom": 10, "magnetic_order": "none"}, "notes_on_the_results": {"notes": ["At Au1, a coarser mesh of k-points changes the gradient by 8%.", "At Au2, a coarser mesh of k-points changes the gradient by 9%.", "By Löwdin's projections in the DFT code, Au1's d orbitals hold 9.79 electrons, and dxy + dx²−y² − (dxz + dyz)/2 − dz² is 0.00, with z along the axis of Vzz; Au2's d orbitals hold 9.79 electrons, and dxy + dx²−y² − (dxz + dyz)/2 − dz² is 0.00, with z along the axis of Vzz. These counts move charge from anions to cations, so they compare only between sites with like neighbours, and to about 0.03 electron. A positive imbalance makes Vzz more positive, but uneven p orbitals, which aren't counted, often outweigh it.", "The gradient at Au1 and Au2 is less sure than the known error says. Those of linear gold(I) were 11 to 38% too small, and those of square-planar gold(III) up to 1.9 mm/s off, most of all where the measured one is near zero.", "At Zn1 and Zn2, a coarser mesh of k-points may change the gradient by up to a quarter, or by 0.04 × 10²¹ V/m² where it is small.", "The remaining notes are on the crystal's structure and ground state.", "The crystal lies 10 meV per atom above another structure of this formula, one built by analogy with a form of AuBe, in space group P2_13."]}, "run_times": {"this_property": ["r²SCAN single point with electric field gradients (6 atoms, 4,104 k-points): 28 s on 16 vCPUs (Intel Xeon).", "r²SCAN single point with electric field gradients on a coarser k-mesh as a check (6 atoms, 1,950 k-points): 68 s on 4 vCPUs (Intel Xeon).", "r²SCAN single point (6 atoms, 968 k-points): 49 s on 4 vCPUs (Intel Xeon).", "Together these used 15 vCPU-minutes."]}}